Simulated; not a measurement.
{"material": "amorphous Si₇₀B₃₀ oxynitride with 31% N", "nominal_atomic_percent": {"B": 11.53, "N": 19.08, "O": 42.48, "Si": 26.91}, "how_its_cells_were_made": "The learned potential PET-MAD-S 1.6 cooled 6 melts of about 102 atoms (starting temperature 4100 to 4500 K) at 110 to 120 K/ps, with its pressure corrected to DFT's, to 45% of their starting temperature, and then to 300 K in a few ps. VASP, in r²SCAN+rVV10 without spin, then relaxed each glass's atoms and volume at 0 K. Springs kept the hot anions from pairing. So fast a quench leaves more disorder than a real glass has, and the composition may really crystallise or unmix.", "caution": "Some of these results are doubtful; see the notes after them.", "cells": 6, "density": {"method": "The volume that VASP's r²SCAN+rVV10 gave after the learned potential's quench.", "known_error": "It was 4% from the measured density (root mean square) in 45 oxide glasses and dense films.", "g_per_cm3": 2.34}, "thermal_conductivity": {"method": "Calculated by the harmonic theory of Allen and Feldman, in r²SCAN+rVV10 without spin, by our plane-wave PAW DFT code. That relaxed each cell's atoms again at its volume, to 0.003 eV/Å, and found its force constants by perturbation theory, at 500 eV and Γ. They were interpolated to 4×4×4 wavevectors, with the long-ranged forces of the Born charges. A mode's diffusivity sums its couplings to the others by the heat flux, and we gave that sum's delta function a Gaussian's standard deviation of 1.7 to 1.8 meV, which is four spacings of the lower half of the modes. The modes have Bose–Einstein statistics, and the structure is frozen at every temperature. Anharmonicity, the long free paths of sound waves, any electrons' heat and a film's interfaces are left out.", "known_error": "It usually reads low, and it failed its check on films. For about 55 bulk oxide glasses at room temperature, it gave a median 0.8 of the measured value, and 0.65 to 1.1 for eight in ten. About a quarter of those were measured as diffusivities, which we multiplied by our own heat capacities. For 19 oxide and nitride films the median was 0.8 too, but that range was 0.5 to 1.6, and it predicted the changes between one laboratory's films no better than assuming none. In–Zn and In–Ga–Zn oxides read 0.45 to 0.75, and no oxide of Hf or Zr could be checked. Other temperatures are nearly unchecked, and the cold values can be much lower still, as Si₃N₄'s was at 100 K.", "numerical_tests": "In tests on three to fourteen oxide cells each, other k-points, a higher cutoff or HSE06 moved the value at 300 K by under 2%. Twice the atoms moved Al₂O₃'s by 2%, and SiO₂'s by −1 ± 8%. VASP's force constants, with our own sum, agreed within 3% in two cells.", "cautions": ["Some of these results are doubtful; see the notes after them."], "at_300_k_w_per_m_k": 0.895, "its_standard_error_over_the_cells": 0.02, "by_cell_at_300_k_w_per_m_k": {"1": 0.845, "2": 0.958, "3": 0.954, "4": 0.866, "5": 0.888, "6": 0.862}, "thermal_diffusivity_at_300_k_mm2_per_s": 0.509, "by_temperature_w_per_m_k": {"100 K": 0.399, "150 K": 0.58, "200 K": 0.715, "250 K": 0.817, "300 K": 0.895, "400 K": 1.01, "500 K": 1.08, "600 K": 1.12}, "notes_on_the_results": {"cautions": ["In cell 1, some interpolated modes away from Γ are imaginary, and are left out."]}}, "minimum_thermal_conductivity": {"method": "Cahill and Pohl's formula, for comparison, with the speeds of sound from Voigt's averages of VASP's r²SCAN+rVV10 elastic constants. For those a learned potential proposed how the ions follow a strain.", "known_error": "For about 75 oxides and nitrides, the value at 300 K was a median 1.0 times the measured one, and 0.7 to 1.6 for eight in ten. Such cells' Young's moduli average about a fifth under the measured ones, so the speeds are probably a tenth low.", "longitudinal_and_transverse_speeds_km_per_s": [6.7, 3.88], "at_300_k_w_per_m_k": 1.2, "at_high_temperature_w_per_m_k": 1.5}, "thermodynamics": {"method": "Our harmonic sums over the same r²SCAN+rVV10 modes of our DFT code, at constant volume.", "known_error": "They weren't checked against measurements. They leave out anharmonicity, expansion, the glass transition and the configurational entropy.", "heat_capacity_j_per_g_k": {"100 K": 0.24, "150 K": 0.394, "200 K": 0.532, "250 K": 0.651, "300 K": 0.754, "400 K": 0.915, "500 K": 1.03, "600 K": 1.11}, "vibrational_entropy_at_300_k_j_per_k_and_mole_of_atoms": 12.2, "zero_point_energy_mev_per_atom": 114.0}, "vibrations": {"method": "Our sums over the same harmonic r²SCAN+rVV10 modes and Allen–Feldman diffusivities of our DFT code, with the cells pooled. A participation ratio is 1 where all atoms share a mode's energy equally.", "known_error": "They weren't checked against measurements. In four cells of various glasses, VASP's wavenumbers agreed within about 5 cm⁻¹ (root mean square). So small a cell describes the lowest band poorly, and overstates a localised mode's participation ratio.", "columns": ["per cent of the modes", "their mean diffusivity in mm²/s", "per cent of the conductivity at 300 K", "their mean participation ratio at Γ", "per cent of the infrared intensity at Γ, by the Born charges of every cell"], "by_wavenumber_per_cm": {"0 to 200": [14.1, 0.802, 39.0, 0.43, 0.3], "200 to 400": [22.5, 0.541, 36.5, 0.45, 3.6], "400 to 600": [17.2, 0.361, 14.5, 0.41, 8.9], "600 to 800": [14.5, 0.293, 6.5, 0.29, 9.5], "800 to 1000": [12.5, 0.163, 1.9, 0.2, 23.5], "1000 to 1200": [11.2, 0.21, 1.2, 0.16, 29.3], "1200 to 1400": [5.6, 0.193, 0.3, 0.1, 16.4], "1400 to 1600": [1.9, 0.139, 0.0, 0.05, 5.4], "1600 to 1800": [0.1, 0.029, 0.0, 0.02, 0.5], "1800 to 2000": [0.3, 0.041, 0.0, 0.02, 2.2], "2000 to 2200": [0.1, 0.024, 0.0, 0.02, 0.4]}}, "dielectric_response": {"method": "Perturbation theory in r²SCAN+rVV10 by our DFT code, on a shifted 2×2×2 mesh, with the ions' part from the harmonic modes at Γ. One soft mode can dominate that part in a cell, so these are medians over every cell.", "known_error": "These weren't themselves checked against measurements. In 356 oxide cells both constants were a median 2% above those of a method in VASP, whose static constant erred by about 25% against measured oxides. That one was 1.6 to 1.8 times too high for five of nine films with much La or Zr, and only 0.4 to 0.6 of the four highest measured constants, those of Nb₂O₅, SrTa₂O₆, LaLuO₃ and a bismuth borate.", "electronic_dielectric_constant": 2.62, "static_dielectric_constant": 4.72, "mean_born_charges_e": {"B": 2.07, "N": -2.0, "O": -1.7, "Si": 3.21}}, "notes_on_the_results": {"caution": ["In these cells, as last relaxed in r²SCAN+rVV10 by our DFT code, boron has only two neighbours within 2 Å at 8 of 70 sites. The learned potential's fast quench often leaves such atoms, which a real glass needn't have. In r²SCAN+rVV10, cells with them typically have a harmonic mode at 1,800 to 2,100 cm⁻¹, which cells without them lack."]}, "run_times": ["r²SCAN+rVV10 relaxation, perturbation theory with a field and Allen–Feldman sums in our DFT code, 6 runs (99 to 104 atoms): 334 to 482 s each on 16 vCPUs (AMD EPYC)."]}